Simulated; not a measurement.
{"formula": "MgSO4", "space_group": "Pnma", "property": "point defect", "of": {"defect": "F on O's site", "site": ["O", "4c", 0.1244, 0.25, 0.7728]}, "method": {"name": "HSE06 supercell at one k-point, with the atoms held where r²SCAN left them after a search in PBEsol, and corrected for its size", "program": "VASP 6.6.1, with our DFT code for the band gap and the permittivities, and pydefect 0.10.1 for the correction", "known_error": "Twenty donors' levels were 0.13 eV from measured ones on average, but the eight deeper than 0.1 eV were 0.3 off and the worst 1.2; it binds localised holes less deeply than our study in r²SCAN, by up to 2 eV in the widest gaps."}, "notes": ["Only the nearest neighbours are listed, so longer bonds may be left out.", "The remaining notes are on the crystal's structure and ground state.", "The gap in r²SCAN is typically 20 to 30% too narrow, by our tests."], "caution": "Some of these results are doubtful; see the notes after them.", "structure": {"cell": {"a": 8.611, "b": 6.66, "c": 4.756}, "sites": [["Mg", "4a", 0, 0, 0], ["S", "4c", 0.1788, 0.25, 0.476], ["O", "4c", 0.1244, 0.25, 0.7728], ["O", "4c", 0.3529, 0.25, 0.4613], ["O", "8d", 0.1249, 0.0674, 0.3367]], "relaxed_in": "r²SCAN", "starting_structure": "a measured one from the Crystallography Open Database"}, "values": {"host_band_gap_eV": 7.84, "stable_charges": [1, -1], "transition_levels": [{"charges": "+1/-1", "above_valence_band_eV": 3.68, "below_conduction_band_eV": 4.16}]}, "ground_state": {"method": "r²SCAN", "program": "our DFT code", "energy_above_hull_meV_per_atom": 5, "magnetic_order": "none"}, "notes_on_the_results": {"notes": ["Charges from +1 to −1 were calculated, in a supercell of 96 atoms whose images lie 10.9 Å apart. There, at one mean-value k-point, away from Γ, VASP relaxed 13 defect structures with PBEsol, and then, with r²SCAN, the best at each charge that the defect held. A relaxation stops, often at its first step in the second functional, once it is predicted to gain under 4 meV more in the first or 8 meV in the second, and that gain is counted. One that runs out of steps may have up to 50 meV left. The size correction (after Kumagai and Oba) uses a static permittivity of 6.6 to 9.5 by axis. Of three sites it is on the one that is lowest at a charge of +1, by 0.11 and 0.23 eV in PBEsol. Its other charges were started only there, and on another site its levels may differ.", "VASP then ran HSE06 on three of the defect's structures and on the perfect cell, with the atoms held. Those are the states that were stable in r²SCAN or might become so, and the hybrid hasn't tested any other charge. The valence-band top is the perfect cell's highest level, moved by r²SCAN's step from its k-point to the true top, and the gap of 7.8 eV is HSE06's by our DFT code.", "As the Fermi level rises through the gap, the defect's charge goes from +1 to −1. (+1/−1) lies 3.68 eV above the valence-band top and 4.16 eV below the conduction-band bottom. It takes more than one electron at once (negative U), and there the charge 0 lies 0.41 eV higher.", "Counting from the valence-band top, the study from r²SCAN's energies, in the same gap, has (+1/0) unsettled at 2.98 eV; (0/−1) at 4.14 eV. That study's energy at a charge of 0 isn't plain r²SCAN's, whose self-interaction tends to spread a carrier. The trapped hole's energy is taken from its orbital, as calculated in the same structure without that carrier.", "At a charge of +1, it has 1 S at 1.59 Å, where O had 1 S at 1.49 Å. At a charge of −1, it has 2 Mg at 1.89 Å, where O had 1 S at 1.49 Å (of which 1 S is now 3.14 Å away), and lies 0.4 Å off the site, and one S atom has moved 1.3 Å away from the defect's site.", "At a charge of +1, HSE06 leaves a force of 0.8 eV/Å, net of any in the perfect cell, on an atom, so that state might gain up to some tenths of an eV by relaxing. With self-interaction taken out, the study in r²SCAN traps a hole 4.14 eV from the valence-band top, at a charge of 0. Methods can differ by half an eV or more on such a carrier, even on one structure.", "HSE06 often makes so wide a gap too narrow, by a few tenths of an eV or, in the widest, by over 2 eV, so levels may lie further from one edge or both than is given, and one just inside the true gap may be missed.", "The remaining notes are on the crystal's structure and ground state.", "The crystal lies 5 meV per atom above another structure of this formula, a measured one (COD 2300128) in space group Cmcm."]}, "run_times": {"this_property": ["Our DFT code, r²SCAN single point (24 atoms, 36 k-points): 7 s on 4 vCPUs (Intel Xeon).", "Our DFT code, HSE06 single point with band energies (24 atoms, 24 k-points, bands at 2 k-points): 49 s on 16 vCPUs (Intel Xeon).", "Our DFT code, r²SCAN single point with band energies (24 atoms, 90 k-points, bands at 4 k-points): 18 s on 4 vCPUs (Intel Xeon).", "Our DFT code, r²SCAN DFPT Γ-point phonons, permittivity and Born charges with their ground state (24 atoms, 36 k-points, further k-points of its own for the field's response): 1.9 min on 4 vCPUs (Intel Xeon 6975P-C).", "pydefect, finite-size charge corrections, 21 runs: 2 to 3 s each on 4 vCPUs (AMD EPYC), summing to 48 s.", "Its runs, timed or not, include those on the perfect crystal, and the semilocal search for the defect's structures."]}}